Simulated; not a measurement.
{"formula": "CdS", "space_group": "F-43m", "property": "sound speeds, the Debye temperature, and rough estimates of the thermal conductivity", "method": {"name": "Christoffel's equation for sound, starting from the crystal as relaxed in OFR2", "program": "VASP 6.6.1", "run_in": "OFR2", "by_quantity": ["Debye temperature, longitudinal speed of sound, transverse speed of sound: OFR2, from the elastic constants"], "in_general": "The elastic constants, from strained cells in the ground state's own method, give the speeds and the Debye temperature. Cahill's model gives the conductivity of a glass, and Slack's formula a rough one for the crystal, with no scattering calculated and the anharmonicity guessed from Poisson's ratio. In our test on 51 measured crystals, with r²SCAN's elastic constants, Slack's was typically off by a factor of 2.6, either way. The ground state's own program gives the stresses. Our own scripts fit the elastic constants to them, and apply the published formulas."}, "values": {"longitudinal_sound_speed_of_a_polycrystal_in_km/s": 4.18, "shear_sound_speed_of_a_polycrystal_in_km/s": 1.83, "Debye_mean_of_the_sound_speeds_in_km/s": 2.04, "highest_sound_speed_in_any_direction_in_km/s": 4.44, "lowest_sound_speed_in_any_direction_in_km/s": 1.34, "acoustic_impedance_of_a_polycrystal_in_MRayl": 20.2, "Debye_temperature_from_the_elastic_constants_in_K": 208, "least_lattice_thermal_conductivity_at_300_K_by_Cahill's_model_in_W/(m_K)": 0.49, "lattice_thermal_conductivity_at_300_K_by_Slack's_formula_in_W/(m_K)": 2.0}, "structure": {"cell": {"a": 5.836}, "sites": [["Cd", "4a", 0, 0, 0], ["S", "4c", 0.25, 0.25, 0.25]], "relaxed_in": "OFR2", "starting_structure": "a measured one from the Crystallography Open Database"}, "notes_on_the_results": {"notes": ["Sound, from the elastic constants by VASP's OFR2: in a polycrystal 4.18 km/s lengthwise and 1.83 in shear, from a bulk modulus of 62.7 GPa, a shear modulus of 16.2 GPa and a density of 4.83 g/cm³. Its acoustic impedance is 20.2 MRayl.", "The three waves' speeds in km/s are 3.92, 2.25 and 2.25 along a. Over all directions they range from 1.34 to 4.44.", "Debye temperature: 208 K, from a mean speed of 2.04 km/s, which is over the single crystal's directions and weights the slowest waves most.", "Cahill's model gives 0.49 W/(m K) at 300 K for the conductivity that its lattice would have as a glass, which is roughly the least that it could have.", "Slack's formula gives 2 W/(m K) at 300 K, for 2 atoms in the primitive cell and a Grüneisen parameter of 2.42, which is only guessed from Poisson's ratio, 0.38. No scattering of phonons was calculated."]}, "run_times": {"this_calculation": ["The learned potential PET-OMat, finite-difference Hessian to precondition DFT's relaxation, 2 runs (2 atoms): 8 s each on 4 vCPUs (Intel Xeon).", "VASP, OFR2 relaxation in a fixed cell for the elastic constants, 2 runs (2 atoms, 7×7×7 k-mesh, 3 steps): 77 s each on 4 vCPUs (Intel Xeon).", "Together these used 11 vCPU-minutes."]}}